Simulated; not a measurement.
{"formula": "Sr2CuIn7", "space_group": "P-4m2", "property": "optical response and colour of a metal", "method": {"name": "r²SCAN", "program": "dft", "known_error": "In our tests on 21 metals, its reflectance near 633 nm missed the measured one by 4 percentage points in the median, but by 19 to 28 in copper, TiN and AuAl₂, and in an earlier test by 38 in VN."}, "notes": ["The spectrum is that of independent particles, without local fields or spin–orbit coupling. The free electrons' damping isn't calculated, but taken as 0.1 eV. The transitions between bands are smeared by 0.1 eV, and their lifetimes, which would smooth peaks and dips, are left out.", "A reflectance is a flat surface's at normal incidence, and the colour is that of its mirror reflection in daylight. They and ε are means over polarisations. The film is free-standing and has that mean ε, and the sunlight is AM1.5G. The sphere is far smaller than the wavelength, and a value for a range is a mean over photon energy. The dip is the lowest clear local minimum from 390 to 750 nm, and its place is only rough.", "The lowest plasmon is taken as the first energy at which ε₁ rises through zero with an ε₂ under 2, or under 5 if that zero is sharp. The strongest peak of energy loss can lie far higher. Over 8 eV ε₁ often grazes zero, so the plasmon can be many eV wide, and another zero could have counted. Its energy hasn't been tested against measurement."], "structure": {"cell": {"a": 4.701, "c": 12.281}, "sites": [["Sr", "2g", 0, 0.5, 0.2359], ["Cu", "1a", 0, 0, 0], ["In", "1b", 0.5, 0.5, 0], ["In", "1c", 0.5, 0.5, 0.5], ["In", "1d", 0, 0, 0.5], ["In", "2g", 0, 0.5, 0.6458], ["In", "2g", 0, 0.5, 0.8747]], "relaxed_in": "r²SCAN", "starting_structure": "a guess, made by putting other elements into a known structure and scaling its cell"}, "values": {"unscreened_plasma_energy_of_free_electrons_eV": 4.35, "least_unscreened_plasma_energy_over_polarisations_eV": 2.14, "polarisation_of_plasmon_and_onset": "across c", "lowest_plasmon_eV": 11.06, "interband_onset_eV": null, "reflectance_percent": {"450 nm": 65, "550 nm": 58, "633 nm": 62, "650 nm": 62}, "permittivity_at_633_nm": {"ε1": -5.7, "ε2": 27}, "dip_in_reflectance": {"wavelength_nm": 520, "reflectance_percent": 58}, "interband_ε2": {"0.5 eV": 41, "0.75 eV": 28, "1 eV": 27, "1.25 eV": 26, "1.5 eV": 31, "2 eV": 25, "3 eV": 14, "5 eV": 3.7}, "plasmonic_quality_−ε1/ε2_at_633_nm": 0.21, "colour_CIELAB": {"L*": 82, "a*": 4, "b*": -4, "C*": 6}, "sunlight_absorbed_by_an_opaque_piece_percent": 38, "daylight_through_a_10_nm_film_percent": 19, "width_of_hyperbolic_range_eV": 0.0, "absorption_of_a_small_sphere_in_water_um2_per_um3": {"400 to 700 nm": 12, "700 to 1350 nm": 5.0}, "mean_interband_ε2_from_800_to_2500_nm": 29}, "ground_state": {"method": "r²SCAN", "program": "dft", "energy_above_hull_meV_per_atom": 51, "magnetic_order": "none"}, "notes_on_the_results": {"notes": ["The free electrons' plasma energy is 4.35 eV (5.1 across c and 2.1 along c). The plasmon is given for light polarised across c, where the crystal conducts best. That polarisation's ε₁ first rises through zero at 1.22 eV, but with an ε₂ of 16 that is too damped to count as a plasmon. The lowest zero that is sharp, or has little loss, is the plasmon at 11.06 eV.", "For light polarised across c, the ε₂ of the transitions between bands is already over 1 at 0.3 eV, the lowest energy that is looked at, so no onset is given. A clear window, in which it stays under 1 just above the plasmon, is looked for only where the plasmon lies under 5 eV.", "Between 0.5 and 5 eV, a small sphere of it in water absorbs with its most prominent peak at 1.20 eV, where its cross-section for each volume is 6.2 μm² per μm³ and ε is −1.1 + 16i for the polarisation that absorbs most. By 5 eV that cross-section has risen further, to 121. The sphere's plasmon needs ε₁ near −3.5 and a small ε₂.", "From 0.3 eV, the lowest energy that is looked at, to 1.21 eV, ε₁ is negative for one polarisation and positive for another, and that is the widest of several such stretches. But to count as hyperbolic it has to be larger in size than ε₂ in both, and no such range is 0.05 eV wide. Within that stretch it comes nearest at 0.92 eV, where ε is −18 + 22i across c and 27 + 44i along c."]}, "run_times": {"this_property": ["r²SCAN single point with independent-particle optics (10 atoms, 256 k-points, 128-point k-mesh for the optics, 151 bands, k·p interpolation between the k-points): 2.1 min on 4 vCPUs (AMD EPYC)."]}}